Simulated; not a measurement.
{"formula": "Ag3WBr2Cl6", "space_group": "C2/m", "property": "relaxed structure and formation energy", "method": {"name": "r²SCAN+U+rVV10 (U = 3 eV on W)", "program": "dft", "known_error": "On oxides and halides with a U in our tests, it missed measured formation enthalpies by 0.03 eV per atom and volumes by 2% on average. Its competing phases and elements may have used any of our builds. Put on one zero, their energies agreed within 0.13 meV per atom in nine of ten, but about one magnetic run in fifty ended in another state."}, "notes": ["A learned potential took the relaxation's first steps, and DFT finished it. No distortion of lower symmetry was looked for, except any that an order of spins or orbitals brings, so the crystal may be unstable against one.", "The values with spin–orbit coupling rest on a further run, with no atom moved and the spins started along c. All the others leave it out.", "The hull is built from a list of measured and predicted phases of these elements, in the same method. Most of those were relaxed by a learned potential and then loosely by DFT, which in a few left the potential's cell as it was.", "The energies of the metals with a U, and of O₂, F₂ and Cl₂, each have a shift that is fitted to measured formation enthalpies.", "The states at the Fermi level are averaged over about 0.1 eV.", "A label such as Ag1 counts that element's sites, in the structure's order.", "The formation energy is relative to fcc Ag, W's fitted energy, solid Br₂ and Cl₂'s fitted energy.", "Our list of phases has no other structure of this formula, so none was compared.", "The formation energy isn't corrected for spin–orbit coupling.", "The magnetic orders were compared without spin–orbit coupling, which is strong on W, and can change which is lowest.", "r²SCAN+U+rVV10 can choose the wrong magnetic order, or give one to a crystal that really has none."], "caution": "Some of these results are doubtful; see the notes after them.", "values": {"formation_energy_eV_per_atom": -0.71, "energy_above_hull_meV_per_atom": 16, "band_gap_eV": 0.0, "states_at_fermi_level_per_eV_per_atom": 0.36, "unenhanced_sommerfeld_coefficient_mJ_per_K2_per_mol_of_atoms": 0.86, "density_g_per_cm3": 4.93, "volume_Å3_per_atom": 24.71, "magnetic_order": "ferromagnetic", "kind_of_order_is_decided_in_this_method": true, "net_moment_μB_per_formula_unit": 1.0, "band_gap_with_spin_orbit_eV": 0.0, "states_at_fermi_level_with_spin_orbit_per_eV_per_atom": 0.37, "dimensions_of_bonding": 3, "is_polar": false, "nearest_neighbours_Å": {"W–Cl": 2.37, "Ag–Br": 2.63}, "neighbours": {"Ag1": "2 Br at 2.69 Å and 4 Cl at 2.79 Å [AgBr₂Cl₄ octahedron, angles 83 to 97°]", "Ag2": "2 Br at 2.63 Å and 4 Cl (2 at 2.75 and 2 at 2.85 Å) [AgBr₂Cl₄ octahedron, angles 73 to 107°]", "W": "6 Cl (4 at 2.37 and 2 at 2.41 Å) [WCl₆ octahedron]", "Br": "3 Ag (2 at 2.63 and 1 at 2.69 Å)", "Cl1": "1 W at 2.41 Å and 2 Ag at 2.75 Å", "Cl2": "1 W at 2.37 Å and 2 Ag at 2.79 and 2.85 Å"}, "shortest_distances_of_other_pairs_Å": {"Ag–Ag": 3.68, "Ag–W": 3.95}, "lowest_mixture_of_other_formulas": [{"formula": "WCl5", "space_group": "P-1", "share_of_atoms": 0.5, "formation_energy_eV_per_atom": -0.957, "structure_is_by_analogy": true}, {"formula": "AgBr", "space_group": "Fm-3m", "share_of_atoms": 0.333, "formation_energy_eV_per_atom": -0.436, "structure_is_from": "the Materials Project"}, {"formula": "AgCl", "space_group": "Fm-3m", "share_of_atoms": 0.167, "formation_energy_eV_per_atom": -0.617, "structure_is_from": "the Materials Project"}], "energy_above_that_mixture_meV_per_atom": 16}, "structure": {"cell": {"a": 13.966, "b": 7.353, "c": 5.79, "beta": 94.07}, "sites": [["Ag", "2a", 0, 0, 0], ["Ag", "4f", 0.25, 0.25, 0.5], ["W", "2d", 0, 0.5, 0.5], ["Br", "4i", 0.1773, 0, 0.2152], ["Cl", "4i", 0.3657, 0, 0.7389], ["Cl", "8j", 0.0775, 0.2714, 0.7326]], "relaxed_in": "r²SCAN+U+rVV10 (U = 3 eV on W)", "before_relaxation": {"source": "a calculated one from the Alexandria database", "space_group": "C2/m", "cell": {"a": 14.738, "b": 7.728, "c": 6.165, "beta": 102.77}, "sites": [["Ag", "2a", 0, 0, 0], ["Ag", "4f", 0.25, 0.25, 0.5], ["W", "2d", 0, 0.5, 0.5], ["Br", "4i", 0.1715, 0, 0.2331], ["Cl", "4i", 0.3859, 0, 0.7165], ["Cl", "8j", 0.0833, 0.2845, 0.7285]]}}, "notes_on_the_results": {"notes": ["Through its 2 Br and 4 Cl, Ag1 shares corners with 8 Ag (Ag–Br/Cl–Ag 126 to 127°) and 4 W. Through its 2 Br and 4 Cl, Ag2 shares edges with 2 Ag and 2 W, and corners with 4 Ag (Ag–Br/Cl–Ag 126 to 127°). Through its 6 Cl, W shares edges with 4 Ag, and corners with 4 Ag.", "Occupations of the d shells' natural orbitals, out of 1 for each spin, with U = 3 eV on W: W, majority 0.93, 0.92, 0.43, 0.38, 0.29 and minority 0.38, 0.36, 0.21, 0.16 × 2.", "The electrons with a U may settle in several states, and this is the lowest that a search found in this cell.", "Its Fermi level lies about 0.5 eV below a gap of about 0.4 eV, with 1 hole between them for every 12 atoms.", "The crystal comes out as a metal with its U, which suits insulators: a U favours moments, and an order of charges or orbitals that would open a gap can be missed."]}, "run_times": {"relaxation_and_ground_state": ["The learned potential PET-MAD, first guess at the structure, which DFT may not use (12 atoms): 14 s on 4 vCPUs (Intel Xeon).", "r²SCAN+U+rVV10 single point, 11 runs (12 atoms): from 14 s (24 k-points, spin-polarised, light settings) to 32 s (30 k-points, spin-polarised) on 4 vCPUs (Intel Xeon), summing to 4.0 min.", "r²SCAN+U+rVV10 single point, 27 runs (spin-polarised): from 6 s (12 atoms, 90 k-points, light settings) to 6.2 min (48 atoms, 120 k-points) on 16 vCPUs, summing to 15 min.", "r²SCAN+U+rVV10 search for the lowest filling of the orbitals, 2 runs (12 atoms, 9 k-points, spin-polarised, light settings): 27 s to 4.3 min each on 4 vCPUs (Intel Xeon).", "r²SCAN+U+rVV10 relaxation (12 atoms, 120 k-points, spin-polarised, 8 steps): 18 s on 16 vCPUs (AMD EPYC).", "r²SCAN+U+rVV10 single point (12 atoms, 24 k-points, spin-polarised, light settings): 41 s on 4 vCPUs (Intel Xeon).", "r²SCAN+U+rVV10 single point with band energies, 2 runs (12 atoms, 480 k-points, spin-polarised): 15 s (bands at 12 k-points) and 51 s (bands at 205 k-points) on 16 vCPUs.", "r²SCAN+U+rVV10 single point with density of states (12 atoms, 75 k-points, 600-point k-mesh for the density of states, spin-polarised): 45 s on 16 vCPUs (Intel Xeon).", "r²SCAN+U+rVV10+SOC single point with density of states (12 atoms, 75 k-points, 600-point k-mesh for the density of states): 2.2 min on 16 vCPUs (Intel Xeon).", "Together these used 5.7 vCPU-hours."]}}